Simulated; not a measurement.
{"formula": "Ba2MnB6O12", "space_group": "R-3", "property": "shifts of the vibrations at Γ with pressure", "method": {"name": "harmonic modes at Γ, from force constants by displacements in r²SCAN+U, in cells with 2% less and more volume, with the shape and atoms relaxed, in the same magnetic order", "program": "The DFT code, with our own scripts for the modes and their slopes", "known_error": "We haven't tested a magnet's slopes against measurement, but in 14 insulators without moments, half of 62 measured slopes, all under 10 cm⁻¹ per GPa, were met within 0.4."}, "notes": ["A Grüneisen parameter is −d ln ν/d ln V, and a slope is that times the frequency over the bulk modulus, both at zero pressure and 0 K.", "In our tests, two codes' Grüneisen parameters differed by up to 0.15 for lines above 170 cm⁻¹, and mostly by up to 0.4 for those from 90 to 150, and none under 90 was compared. For a line near 90 cm⁻¹ that pressure softens fast, they were −5.9 and −4.4.", "Polar modes are taken at their transverse frequencies.", "The remaining notes are on the crystal's structure and ground state.", "In our tests on oxides of divalent Mn or Ni, the gap in r²SCAN with a U was mostly too narrow, by up to 1.8 eV.", "r²SCAN+U can choose the wrong magnetic order, or give one to a crystal that really has none."], "caution": "The crystal's structure or ground state is in some doubt; see the notes after the results.", "values": {"highest_mode_slope_cm-1_per_GPa": 5.1, "highest_mode_gruneisen_parameter": 0.19, "least_gruneisen_parameter_of_modes_from_50_cm-1": -0.18, "modes": [{"frequency_cm-1": 93, "symmetry": "Ag", "allowed_in": "Raman", "gruneisen_parameter": 1.2, "slope_cm-1_per_GPa": 1.9, "kinetic_energy_and_motion": "Ba 98%"}, {"frequency_cm-1": 98, "symmetry": "Eg", "allowed_in": "Raman", "gruneisen_parameter": 1.1, "slope_cm-1_per_GPa": 1.9, "kinetic_energy_and_motion": "Ba 86%"}, {"frequency_cm-1": 110, "symmetry": "Eu", "allowed_in": "infrared", "gruneisen_parameter": 1.6, "slope_cm-1_per_GPa": 3.1, "kinetic_energy_and_motion": "Ba 35%, O 33%, Mn 25%"}, {"frequency_cm-1": 119, "symmetry": "Au", "allowed_in": "infrared", "gruneisen_parameter": 1.6, "slope_cm-1_per_GPa": 3.2, "kinetic_energy_and_motion": "O 44%, Ba 41%"}, {"frequency_cm-1": 129, "symmetry": "Eu", "allowed_in": "infrared", "gruneisen_parameter": 1.5, "slope_cm-1_per_GPa": 3.2, "kinetic_energy_and_motion": "O 74%, Ba 15%"}, {"frequency_cm-1": 140, "symmetry": "Eg", "allowed_in": "Raman", "gruneisen_parameter": 2.0, "slope_cm-1_per_GPa": 4.8, "kinetic_energy_and_motion": "O 72%, B 18%; shifts B₃O₆ groups"}, {"frequency_cm-1": 150, "symmetry": "Eg", "allowed_in": "Raman", "gruneisen_parameter": 2.3, "slope_cm-1_per_GPa": 5.8, "kinetic_energy_and_motion": "O 82%"}, {"frequency_cm-1": 153, "symmetry": "Ag", "allowed_in": "Raman", "gruneisen_parameter": 2.1, "slope_cm-1_per_GPa": 5.4, "kinetic_energy_and_motion": "O 76%, B 24%; shifts B₃O₆ groups"}, {"frequency_cm-1": 188, "symmetry": "Au", "allowed_in": "infrared", "gruneisen_parameter": 0.68, "slope_cm-1_per_GPa": 2.2, "kinetic_energy_and_motion": "Mn 52%, O 35%"}, {"frequency_cm-1": 197, "symmetry": "Eu", "allowed_in": "infrared", "gruneisen_parameter": 0.81, "slope_cm-1_per_GPa": 2.7, "kinetic_energy_and_motion": "Mn 53%, O 38%"}, {"frequency_cm-1": 204, "symmetry": "Ag", "allowed_in": "Raman", "gruneisen_parameter": 1.69, "slope_cm-1_per_GPa": 5.8, "kinetic_energy_and_motion": "O 85%; turns B₃O₆ groups"}, {"frequency_cm-1": 221, "symmetry": "Eg", "allowed_in": "Raman", "gruneisen_parameter": 1.61, "slope_cm-1_per_GPa": 6.1, "kinetic_energy_and_motion": "O 96%; bends B₃O₆ groups"}, {"frequency_cm-1": 223, "symmetry": "Au", "allowed_in": "infrared", "gruneisen_parameter": 1.56, "slope_cm-1_per_GPa": 5.9, "kinetic_energy_and_motion": "O 76%; turns B₃O₆ groups"}, {"frequency_cm-1": 228, "symmetry": "Eu", "allowed_in": "infrared", "gruneisen_parameter": 2.16, "slope_cm-1_per_GPa": 8.4, "kinetic_energy_and_motion": "O 83%; turns B₃O₆ groups"}, {"frequency_cm-1": 266, "symmetry": "Au", "allowed_in": "infrared", "gruneisen_parameter": 1.81, "slope_cm-1_per_GPa": 8.2, "kinetic_energy_and_motion": "O 70%, Mn 29%; bends B₃O₆ groups"}, {"frequency_cm-1": 321, "symmetry": "Ag", "allowed_in": "Raman", "gruneisen_parameter": 1.1, "slope_cm-1_per_GPa": 6.0, "kinetic_energy_and_motion": "O 92%; bends B₃O₆ groups"}, {"frequency_cm-1": 402, "symmetry": "Eu", "allowed_in": "infrared", "gruneisen_parameter": 0.61, "slope_cm-1_per_GPa": 4.2, "kinetic_energy_and_motion": "O 97%; bends B₃O₆ groups"}, {"frequency_cm-1": 403, "symmetry": "Eg", "allowed_in": "Raman", "gruneisen_parameter": 0.56, "slope_cm-1_per_GPa": 3.9, "kinetic_energy_and_motion": "O 98%; bends B₃O₆ groups"}, {"frequency_cm-1": 487, "symmetry": "Eg", "allowed_in": "Raman", "gruneisen_parameter": 0.2, "slope_cm-1_per_GPa": 1.7, "kinetic_energy_and_motion": "O 79%, B 21%; bends B₃O₆ groups"}, {"frequency_cm-1": 492, "symmetry": "Eu", "allowed_in": "infrared", "gruneisen_parameter": 0.24, "slope_cm-1_per_GPa": 2.0, "kinetic_energy_and_motion": "O 78%, B 21%; bends B₃O₆ groups"}, {"frequency_cm-1": 600, "symmetry": "Ag", "allowed_in": "Raman", "gruneisen_parameter": 0.11, "slope_cm-1_per_GPa": 1.1, "kinetic_energy_and_motion": "O 68%, B 32%; bends B₃O₆ groups"}, {"frequency_cm-1": 603, "symmetry": "Au", "allowed_in": "infrared", "gruneisen_parameter": 0.1, "slope_cm-1_per_GPa": 1.0, "kinetic_energy_and_motion": "O 68%, B 32%; bends B₃O₆ groups"}, {"frequency_cm-1": 643, "symmetry": "Ag", "allowed_in": "Raman", "gruneisen_parameter": 0.21, "slope_cm-1_per_GPa": 2.3, "kinetic_energy_and_motion": "O 74%, B 26%; bends B₃O₆ groups"}, {"frequency_cm-1": 649, "symmetry": "Au", "allowed_in": "infrared", "gruneisen_parameter": 0.23, "slope_cm-1_per_GPa": 2.6, "kinetic_energy_and_motion": "O 72%, B 28%; bends B₃O₆ groups"}, {"frequency_cm-1": 681, "symmetry": "Eg", "allowed_in": "Raman", "gruneisen_parameter": -0.17, "slope_cm-1_per_GPa": -1.9, "kinetic_energy_and_motion": "B 86%; bends B₃O₆ groups"}, {"frequency_cm-1": 701, "symmetry": "Eu", "allowed_in": "infrared", "gruneisen_parameter": -0.08, "slope_cm-1_per_GPa": -0.9, "kinetic_energy_and_motion": "B 84%, O 16%; bends B₃O₆ groups"}, {"frequency_cm-1": 701, "symmetry": "Au", "allowed_in": "infrared", "gruneisen_parameter": -0.18, "slope_cm-1_per_GPa": -2.1, "kinetic_energy_and_motion": "B 71%, O 29%; bends B₃O₆ groups"}, {"frequency_cm-1": 749, "symmetry": "Ag", "allowed_in": "Raman", "gruneisen_parameter": -0.06, "slope_cm-1_per_GPa": -0.8, "kinetic_energy_and_motion": "B 70%, O 30%; bends B₃O₆ groups"}, {"frequency_cm-1": 783, "symmetry": "Au", "allowed_in": "infrared", "gruneisen_parameter": 0.17, "slope_cm-1_per_GPa": 2.2, "kinetic_energy_and_motion": "O 100%; stretches B–O symmetrically"}, {"frequency_cm-1": 784, "symmetry": "Ag", "allowed_in": "Raman", "gruneisen_parameter": 0.19, "slope_cm-1_per_GPa": 2.5, "kinetic_energy_and_motion": "O 100%"}, {"frequency_cm-1": 964, "symmetry": "Eu", "allowed_in": "infrared", "gruneisen_parameter": 0.14, "slope_cm-1_per_GPa": 2.3, "kinetic_energy_and_motion": "O 84%, B 16%; stretches B–O"}, {"frequency_cm-1": 972, "symmetry": "Eg", "allowed_in": "Raman", "gruneisen_parameter": 0.16, "slope_cm-1_per_GPa": 2.7, "kinetic_energy_and_motion": "O 86%; stretches B–O"}, {"frequency_cm-1": 1115, "symmetry": "Au", "allowed_in": "infrared", "gruneisen_parameter": 0.25, "slope_cm-1_per_GPa": 4.7, "kinetic_energy_and_motion": "B 52%, O 48%; stretches B–O antisymmetrically"}, {"frequency_cm-1": 1115, "symmetry": "Ag", "allowed_in": "Raman", "gruneisen_parameter": 0.25, "slope_cm-1_per_GPa": 4.7, "kinetic_energy_and_motion": "B 51%, O 49%; stretches B–O antisymmetrically"}, {"frequency_cm-1": 1236, "symmetry": "Eg", "allowed_in": "Raman", "gruneisen_parameter": 0.16, "slope_cm-1_per_GPa": 3.3, "kinetic_energy_and_motion": "B 67%, O 33%; stretches B–O"}, {"frequency_cm-1": 1240, "symmetry": "Eu", "allowed_in": "infrared", "gruneisen_parameter": 0.15, "slope_cm-1_per_GPa": 3.1, "kinetic_energy_and_motion": "B 65%, O 35%; stretches B–O"}, {"frequency_cm-1": 1413, "symmetry": "Eg", "allowed_in": "Raman", "gruneisen_parameter": 0.24, "slope_cm-1_per_GPa": 5.7, "kinetic_energy_and_motion": "B 72%, O 28%; stretches B–O"}, {"frequency_cm-1": 1413, "symmetry": "Eu", "allowed_in": "infrared", "gruneisen_parameter": 0.22, "slope_cm-1_per_GPa": 5.4, "kinetic_energy_and_motion": "B 72%, O 28%; stretches B–O"}, {"frequency_cm-1": 1510, "symmetry": "Au", "allowed_in": "infrared", "gruneisen_parameter": 0.18, "slope_cm-1_per_GPa": 4.7, "kinetic_energy_and_motion": "B 75%, O 25%; stretches B–O"}, {"frequency_cm-1": 1539, "symmetry": "Ag", "allowed_in": "Raman", "gruneisen_parameter": 0.19, "slope_cm-1_per_GPa": 5.1, "kinetic_energy_and_motion": "B 74%, O 26%; stretches B–O"}], "bulk_modulus_GPa": 59, "percent_change_of_axes_for_1_percent_of_volume": {"a": 0.16, "c": 0.68}}, "structure": {"cell": {"a": 7.118, "c": 16.92}, "sites": [["Ba", "6c", 0, 0, 0.2105], ["Mn", "3a", 0, 0, 0], ["B", "18f", 0.0522, 0.2217, 0.5874], ["O", "18f", 0.0022, 0.7598, 0.0828], ["O", "18f", 0.0497, 0.2133, 0.4113]], "relaxed_in": "r²SCAN+U (U = 1.7 eV on Mn)", "starting_structure": "a measured one from the Crystallography Open Database"}, "ground_state": {"method": "r²SCAN+U", "program": "dft", "energy_above_hull_meV_per_atom": 0, "magnetic_order": "ferromagnetic", "kind_of_order_is_decided_in_this_method": false}, "notes_on_the_results": {"notes": ["A separate calculation of its harmonic spectrum, by frozen waves, found no imaginary mode at its own wavevectors.", "The remaining notes are on the crystal's structure and ground state.", "The magnetic order is undecided, since the lowest states are too close to rank with confidence.", "The gap depends on the order: in r²SCAN+U and on the same k-points, another state, with opposed spins and no net moment, has a gap that is 0.10 eV wider."]}, "run_times": {"this_property": ["r²SCAN+U relaxation in a fixed cell, 5 runs (21 atoms, 162 k-points, spin-polarised): from 14 s (2 steps) to 35 s (7 steps) on 16 vCPUs (AMD EPYC), summing to 2.0 min.", "r²SCAN+U finite-difference Γ-point phonons with their ground state, 3 runs (21 atoms, 50 k-points, spin-polarised): 3.8 to 5.1 min each on 16 vCPUs (Intel Xeon), summing to 14 min.", "Together these used 4.2 vCPU-hours."]}}